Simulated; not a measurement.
{"layers_of": "Cp", "formula": "C5H5", "series": "Only the coverage changes.", "abbreviations": {"Cp": "cyclopentadienyl, C5H5"}, "face": "NiAl(110)", "about": "Part of a network of reactions for the thermal atomic layer deposition of NiAl on itself. The slab was cut from the crystal at rev-vdW-DF2's lattice (a = 2.881 Å), and is 6.2 Å thick, with its lowest 50% of atoms held and Al and Ni outermost. In rev-vdW-DF2 it had the lowest surface energy of 8 endings of 5 low-index faces that aren't polar, each in its smallest cell, at chemical potentials midway between those of the film's equilibria with its two neighbouring solids. In rev-vdW-DF2's tests of this slab with Cl, CO and an adatom, a finer k-mesh than the energies' moved an energy of adsorption by up to 0.02 eV (1.2%), a wider cell (where the site was the same) by 0.01 eV (1.1%), and more held layers by 0.04 eV (2.9%), where the percentages are of those energies' mean size.", "method": "Plane-wave PAW DFT in our DFT code. rev-vdW-DF2 made the structures and vibrations, from starts that learned potentials proposed, and r²SCAN+rVV10, optB88-vdW and RPBE are single points on those structures. optB88-vdW is close kin to rev-vdW-DF2, so their agreement shows little. RPBE has no dispersion, so it binds large fragments too weakly, to the slab and to each other. A star marks what is adsorbed. Energies are electronic, with no zero-point energy unless they say so. PET-MAD ran with D3 dispersion. The slab is Al56Ni56, with its lowest 56 atoms held, in a cell of 1.64 nm² by 25 Å, with a dipole correction. Its k-mesh is 2×2 shifted for structures and 3×3 for energies, which are extrapolated from a Gaussian smearing of 0.2 eV. Each energy had a search for lower electronic states. rev-vdW-DF2's also tested for a magnet, and the other methods have spin only where it found one. Each layer is the lowest that was found with every copy whole and touching the slab, and with no atom of the slab over about 1.8 Å from its site. It has to repeat with the cell, so an order that doesn't fit is missed. Copies may not come within bonding distance, of about 1.25 single bonds, except by metal, Si or B atoms, or as bare P. Nothing here tests a layer against breaking up, or against a compound of the film. The cell holds only a few copies, and some counts can't pack evenly in it. So where the binding jumps, and by how much, depends on the cell as well as on the ligand. ", "known_errors": ["Against 9 binding energies of H, O and small molecules on Ru, Rh and Ir, derived from measurements, the mean absolute error was 0.33 eV (29% of the mean size) in rev-vdW-DF2, 0.49 (43%) in r²SCAN+rVV10, 0.33 (29%) in optB88-vdW and 0.29 (25%) in RPBE. In rev-vdW-DF2, all of them were too strong. RPBE's error is mostly that of NH₃ and two alkanes, which it binds too weakly or not at all. In rev-vdW-DF2, 7 differences between them of over 0.2 eV (0.61 on average) were 25% off, and 100% had the right sign. So rev-vdW-DF2 missed our pass mark (0.2 eV and 25%, with differences under 50% off and 85% right in sign). Trends between faces are barely tested. No measured case had a halogen, a precursor or a large ligand, or was on Mo or a compound.", "Against the 7 densest layers seen in vacuum on Ru and Rh, the mean absolute error was 0.10 of a layer (17% of the mean size) in rev-vdW-DF2, 0.14 (23%) in r²SCAN+rVV10, 0.10 (17%) in optB88-vdW and 0.08 (14%) in RPBE. Ours end where one more molecule binds by under 30 kT, partly at assumed temperatures, and Cl's and Br's were 56% and 31% too dense in rev-vdW-DF2, though slow sticking may limit the measured ones. Against 2 measured falls of binding with coverage on Ru, the mean absolute error was 0.18 eV (41% of the mean size) in rev-vdW-DF2, 0.15 (34%) in r²SCAN+rVV10, 0.18 (40%) in optB88-vdW and 0.07 (16%) in RPBE. So rev-vdW-DF2 met our pass mark (20% in the layers, and 0.2 eV and 50% in the falls). No measured case was of a large ligand, or on Mo or a compound.", "For 42 random fragments and faces, a search twice as long from another seed differed by 0.010 eV a copy on average over 216 counts (4% of their mean change with coverage), and 0.24 at worst, where no atom of the slab had moved by over 0.8 Å. Where one had, it was 0.037 eV a copy on average over 69 counts (11% of their mean change with coverage), and 0.23 at worst.", "In 54 random cases with no spin in the narrower cells, VASP's r²SCAN+rVV10 gave the changes in a copy's mean energy with coverage within 0.011 eV of this program's on average (2.4% of their mean size), and 0.05 eV at worst."], "search": "At each count the learned potential PET-MAD began 80 to 96 relaxations, of ordered and random arrangements and of changes to the lowest. Another learned potential also ranked the lowest, with short anneals. DFT relaxed up to 4 of each count, and a lower one may exist.", "reaction": "5 CH4(g) → (Cp)* + 7.5 H2(g)", "how_to_read": "A further copy's energy is the mean for those added since the row before. Structures have z from the clean slab's highest atom, and leave out H. Distances between copies leave out H.", "clean_face_in_rev-vdW-DF2": {"sides_Å": [[14.11, 0.0], [-4.7, 11.64]], "repeats_of_its_smallest_cell": 14, "work_function_eV": 4.87, "highest_atoms_Å": "Al 7.06 7.49 -2.12; Al 9.41 4.16 -2.12; Al 11.76 0.83 -2.12; Al 4.70 5.82 -2.12; Al 7.06 2.50 -2.12; Al 4.70 10.81 -2.12; Al 0.00 7.49 -2.12; Al 2.35 4.16 -2.13; Al 4.70 0.83 -2.12; Al 2.35 9.15 -2.12; Al 11.76 5.82 -2.13; Al 0.00 2.50 -2.12; Al -2.35 10.81 -2.12; Al 9.41 9.15 -2.12; Ni 7.05 9.98 -2.16; Ni 9.41 6.65 -2.16; Ni 11.76 3.33 -2.16; Ni 4.70 8.32 -2.16; Ni 7.05 4.99 -2.16; Ni 9.41 1.67 -2.16; Ni 0.00 9.98 -2.16; Ni 2.35 6.65 -2.15; Ni 4.70 3.33 -2.16; Ni 7.05 0.00 -2.16; Ni -2.35 8.32 -2.16; Ni 0.00 4.99 -2.16; Ni 2.35 1.66 -2.16; Ni 14.11 0.00 -2.16; Al 5.88 9.15 0.00; Al 8.23 5.82 0.00; Al 10.58 2.50 0.00; Al 3.53 7.49 0.00; Al 5.88 4.16 0.00; Al 8.23 0.83 0.00; Al -1.18 9.15 0.00; Al 1.17 5.82 0.00; Al 3.53 2.50 0.00; Al 1.17 10.81 0.00; Al 10.58 7.49 0.00; Al -1.18 4.16 0.00; Al 1.17 0.83 0.00; Al 8.23 10.81 0.00; Ni 8.23 8.32 -0.20; Ni 10.58 4.99 -0.20; Ni 12.93 1.66 -0.20; Ni 5.88 6.65 -0.20; Ni 8.23 3.33 -0.20; Ni 10.58 0.00 -0.20; Ni 1.18 8.32 -0.20; Ni 3.52 4.99 -0.20; Ni 5.88 1.67 -0.20; Ni 3.53 9.98 -0.20; Ni -1.18 6.66 -0.20; Ni 1.17 3.33 -0.20; Ni 3.53 0.00 -0.20; Ni -3.53 9.98 -0.20"}, "layers": [{"copies": 1, "per_nm²": 0.6, "each_further_copy_eV": {"rev-vdW-DF2": 5.39, "r²SCAN+rVV10": 5.92, "optB88-vdW": 5.49, "RPBE": 7.12, "range": "1.73 eV, 29% of their mean size (0.53 eV without RPBE)", "signs": "agree"}, "in_rev-vdW-DF2": {"copies_by_their_bonds": {"C to 1 Al; C to 1 Al and 1 Ni (×2); C to 1 Ni (×2)": 1}, "bonds_to_the_slab_Å": {"C–Al": "2.13 to 2.51", "C–Ni": "2.15 to 2.19"}, "mean_bader_charge_e": -0.88, "work_function_eV": 4.37, "largest_move_of_a_slab_atom_Å": 0.22, "structure_Å": "C 10.26 2.94 2.02; C 10.72 4.33 1.97; C 9.59 5.20 1.89; C 8.37 4.35 1.89; C 8.80 2.99 1.98"}}, {"copies": 2, "per_nm²": 1.2, "each_further_copy_eV": {"rev-vdW-DF2": 5.48, "r²SCAN+rVV10": 6.01, "optB88-vdW": 5.58, "RPBE": 7.29, "range": "1.81 eV, 30% of their mean size (0.53 eV without RPBE)", "signs": "agree"}, "mean_of_all_copies_eV": {"rev-vdW-DF2": 5.44, "r²SCAN+rVV10": 5.96, "optB88-vdW": 5.53, "RPBE": 7.2}, "in_rev-vdW-DF2": {"copies_by_their_bonds": {"C to 1 Al; C to 1 Al and 1 Ni (×2); C to 1 Ni (×2)": 2}, "bonds_to_the_slab_Å": {"C–Al": "2.14 to 2.55", "C–Ni": "2.15 to 2.18"}, "to_the_nearest_other_copy_Å": "3.71", "mean_bader_charge_e": -0.9, "work_function_eV": 3.99, "largest_move_of_a_slab_atom_Å": 0.22, "structure_Å": "C 8.10 7.34 1.91; C 7.67 8.70 1.99; C 6.21 8.75 2.03; C 5.75 7.36 1.97; C 6.89 6.49 1.90; C 1.74 2.94 1.99; C 3.20 2.90 2.03; C 3.66 4.29 1.97; C 2.52 5.16 1.90; C 1.31 4.30 1.91"}}, {"copies": 3, "per_nm²": 1.8, "each_further_copy_eV": {"rev-vdW-DF2": 5.55, "r²SCAN+rVV10": 6.23, "optB88-vdW": 5.52, "RPBE": 7.23, "range": "1.71 eV, 28% of their mean size (0.71 eV without RPBE)", "signs": "agree"}, "mean_of_all_copies_eV": {"rev-vdW-DF2": 5.48, "r²SCAN+rVV10": 6.05, "optB88-vdW": 5.53, "RPBE": 7.21}, "in_rev-vdW-DF2": {"copies_by_their_bonds": {"C to 1 Al; C to 1 Al and 1 Ni (×2); C to 1 Ni (×2)": 2, "C to 1 Al (×2); C to 1 Ni": 1}, "bonds_to_the_slab_Å": {"C–Al": "2.12 to 2.55", "C–Ni": "2.12 to 2.23"}, "to_the_nearest_other_copy_Å": "3.43 to 3.74", "mean_bader_charge_e": -0.82, "work_function_eV": 3.85, "largest_move_of_a_slab_atom_Å": 0.23, "structure_Å": "C 3.68 6.02 1.89; C 4.05 4.63 1.96; C 5.51 4.52 1.99; C 6.03 5.90 1.95; C 4.93 6.82 1.89; C 10.28 1.52 2.59; C 9.05 0.81 2.57; C 8.01 1.73 2.29; C 8.60 3.03 2.10; C 10.02 2.88 2.31; C 10.43 8.97 1.91; C 10.03 10.34 1.99; C 8.56 10.41 2.02; C 8.08 9.03 1.96; C 9.20 8.14 1.89"}}, {"copies": 4, "per_nm²": 2.4, "each_further_copy_eV": {"rev-vdW-DF2": 5.63, "r²SCAN+rVV10": 6.36, "optB88-vdW": 5.56, "RPBE": 7.27, "range": "1.71 eV, 28% of their mean size (0.80 eV without RPBE)", "signs": "agree"}, "mean_of_all_copies_eV": {"rev-vdW-DF2": 5.52, "r²SCAN+rVV10": 6.13, "optB88-vdW": 5.54, "RPBE": 7.23}, "in_rev-vdW-DF2": {"copies_by_their_bonds": {"C to 1 Al; C to 1 Al and 1 Ni; C to 1 Ni (×3)": 2, "C to 1 Al; C to 1 Ni": 2}, "bonds_to_the_slab_Å": {"C–Al": "2.12 to 2.53", "C–Ni": "2.12 to 2.26"}, "to_the_nearest_other_copy_Å": "3.43", "mean_bader_charge_e": -0.77, "work_function_eV": 3.81, "largest_move_of_a_slab_atom_Å": 0.21, "structure_Å": "C 8.07 7.33 1.90; C 7.63 8.68 1.98; C 6.16 8.72 2.00; C 5.72 7.31 1.93; C 6.87 6.46 1.88; C 1.78 2.96 1.98; C 3.25 2.93 2.00; C 3.69 4.33 1.93; C 2.54 5.18 1.88; C 1.34 4.31 1.90; C -0.14 9.14 2.71; C 0.88 10.11 2.69; C 0.31 11.35 2.36; C -1.10 11.16 2.12; C -1.36 9.76 2.37; C 10.77 1.88 2.37; C 9.55 2.51 2.71; C 8.53 1.53 2.69; C 9.10 0.29 2.36; C 10.51 0.48 2.12"}}, {"copies": 5, "per_nm²": 3.0, "each_further_copy_eV": {"rev-vdW-DF2": 6.09, "r²SCAN+rVV10": 6.81, "optB88-vdW": 6.01, "RPBE": 7.96, "range": "1.95 eV, 29% of their mean size (0.80 eV without RPBE)", "signs": "agree"}, "mean_of_all_copies_eV": {"rev-vdW-DF2": 5.63, "r²SCAN+rVV10": 6.27, "optB88-vdW": 5.63, "RPBE": 7.37}, "in_rev-vdW-DF2": {"copies_by_their_bonds": {"C to 1 Al; C to 1 Al and 1 Ni (×2); C to 1 Ni (×2)": 1, "C to 1 Al; C to 1 Al and 1 Ni; C to 1 Ni (×3)": 1, "C to 1 Ni": 1, "C to 1 Al (×2); C to 1 Ni": 1, "C to 1 Al; C to 1 Ni": 1}, "bonds_to_the_slab_Å": {"C–Al": "2.11 to 2.55", "C–Ni": "2.12 to 2.21"}, "to_the_nearest_other_copy_Å": "3.31 to 3.39", "mean_bader_charge_e": -0.72, "work_function_eV": 3.87, "largest_move_of_a_slab_atom_Å": 0.21, "structure_Å": "C 10.40 8.96 1.84; C 9.99 10.34 1.91; C 8.53 10.42 1.97; C 8.04 9.03 1.92; C 9.16 8.14 1.85; C 3.80 6.01 1.89; C 4.20 4.63 1.98; C 5.66 4.56 2.02; C 6.15 5.93 1.95; C 5.04 6.83 1.88; C 0.71 4.98 2.81; C -0.48 4.22 2.79; C -1.53 5.06 2.38; C -1.00 6.36 2.10; C 0.41 6.29 2.41; C 8.64 1.78 2.64; C 9.88 2.46 2.64; C 10.89 1.54 2.31; C 10.28 0.26 2.07; C 8.87 0.43 2.30; C -1.17 12.43 2.59; C -0.86 11.12 2.10; C 0.52 10.85 2.51; C 0.97 11.97 3.23; C -0.05 12.94 3.25"}}, {"copies": 6, "per_nm²": 3.7, "each_further_copy_eV": {"rev-vdW-DF2": 6.35, "r²SCAN+rVV10": 7.07, "optB88-vdW": 6.09, "RPBE": 8.08, "range": "1.99 eV, 29% of their mean size (0.98 eV without RPBE)", "signs": "agree"}, "mean_of_all_copies_eV": {"rev-vdW-DF2": 5.75, "r²SCAN+rVV10": 6.4, "optB88-vdW": 5.71, "RPBE": 7.49}, "in_rev-vdW-DF2": {"copies_by_their_bonds": {"C to 1 Al (×2); C to 1 Ni": 3, "C to 1 Al; C to 1 Ni": 2, "C to 1 Al (×2); C to 1 Al and 1 Ni": 1}, "bonds_to_the_slab_Å": {"C–Al": "2.32 to 2.55", "C–Ni": "2.15 to 2.26"}, "to_the_nearest_other_copy_Å": "3.17 to 3.27", "mean_bader_charge_e": -0.64, "work_function_eV": 3.99, "largest_move_of_a_slab_atom_Å": 0.14, "structure_Å": "C 7.80 0.92 2.38; C 6.48 0.97 1.80; C 5.79 -0.22 2.26; C 6.65 -0.90 3.15; C 7.87 -0.22 3.21; C 12.23 -0.28 2.43; C 10.95 -0.68 1.92; C 10.70 -2.01 2.42; C 11.80 -2.38 3.23; C 12.73 -1.32 3.24; C -1.62 9.06 2.49; C -2.92 9.47 2.03; C -3.79 8.33 2.18; C -3.02 7.26 2.71; C -1.71 7.72 2.91; C 2.92 7.75 2.29; C 1.58 7.47 1.82; C 1.21 6.20 2.40; C 2.26 5.78 3.25; C 3.30 6.73 3.19; C 7.88 5.95 2.35; C 6.49 5.95 1.97; C 5.95 4.70 2.41; C 6.96 4.00 3.10; C 8.14 4.74 3.04; C 2.97 2.88 2.20; C 1.60 2.58 1.88; C 1.30 1.34 2.53; C 2.44 0.93 3.26; C 3.45 1.88 3.08"}}, {"copies": 7, "per_nm²": 4.3, "each_further_copy_eV": {"rev-vdW-DF2": 5.97, "r²SCAN+rVV10": 6.56, "optB88-vdW": 5.93, "RPBE": 8.07, "range": "2.14 eV, 32% of their mean size (0.63 eV without RPBE)", "signs": "agree"}, "mean_of_all_copies_eV": {"rev-vdW-DF2": 5.78, "r²SCAN+rVV10": 6.42, "optB88-vdW": 5.74, "RPBE": 7.57}, "in_rev-vdW-DF2": {"copies_by_their_bonds": {"C to 1 Al (×2); C to 1 Ni": 4, "C to 1 Al; C to 1 Ni": 2, "C to 1 Al (×2); C to 1 Ni; H to 1 Ni": 1}, "bonds_to_the_slab_Å": {"C–Al": "2.33 to 2.54", "C–Ni": "2.12 to 2.21", "H–Ni": "1.82"}, "to_the_nearest_other_copy_Å": "3.17 to 3.20", "mean_bader_charge_e": -0.67, "work_function_eV": 3.91, "largest_move_of_a_slab_atom_Å": 0.15, "structure_Å": "C 7.84 0.78 2.45; C 6.54 1.01 1.87; C 5.74 -0.13 2.24; C 6.51 -0.97 3.08; C 7.80 -0.42 3.18; C 11.09 -0.79 1.86; C 10.83 -2.03 2.54; C 11.95 -2.35 3.33; C 12.93 -1.36 3.15; C 12.43 -0.41 2.23; C -1.60 9.28 2.36; C -2.94 9.22 1.85; C -3.51 7.99 2.35; C -2.56 7.38 3.20; C -1.40 8.16 3.21; C 1.68 7.61 1.76; C 1.11 6.39 2.28; C 2.03 5.82 3.19; C 3.19 6.61 3.21; C 3.00 7.70 2.33; C 7.62 6.21 2.25; C 6.28 5.86 1.87; C 6.01 4.58 2.47; C 7.15 4.20 3.22; C 8.12 5.20 3.10; C 12.43 4.13 2.45; C 11.15 4.27 1.83; C 10.38 3.12 2.24; C 11.17 2.36 3.13; C 12.42 2.96 3.25; C 1.62 2.57 1.87; C 1.34 1.30 2.48; C 2.46 0.93 3.25; C 3.45 1.92 3.13; C 2.96 2.92 2.25"}}, {"copies": 8, "per_nm²": 4.9, "each_further_copy_eV": {"rev-vdW-DF2": 8.54, "r²SCAN+rVV10": 9.66, "optB88-vdW": 8.22, "RPBE": 10.19, "range": "1.97 eV, 22% of their mean size (1.44 eV without RPBE)", "signs": "agree"}, "mean_of_all_copies_eV": {"rev-vdW-DF2": 6.13, "r²SCAN+rVV10": 6.83, "optB88-vdW": 6.05, "RPBE": 7.9}, "in_rev-vdW-DF2": {"copies_by_their_bonds": {"C to 1 Al": 3, "C to 1 Al (×2); C to 2 Al and 1 Ni; H to 1 Ni": 1, "C to 1 Al; C to 1 Ni": 1, "C to 1 Al (×3); C to 1 Ni": 1, "C to 1 Al; C to 1 Ni; H to 1 Ni": 1, "C to 1 Al (×2); C to 1 Ni; H to 1 Ni": 1}, "bonds_to_the_slab_Å": {"C–Al": "2.20 to 2.51", "C–Ni": "2.06 to 2.20", "H–Ni": "1.73 to 1.81"}, "to_the_nearest_other_copy_Å": "2.83 to 3.16", "mean_bader_charge_e": -0.65, "work_function_eV": 4.29, "largest_move_of_a_slab_atom_Å": 0.51, "structure_Å": "C 2.00 0.60 3.12; C 1.13 1.13 2.13; C 1.67 2.40 1.68; C 2.94 2.54 2.35; C 3.10 1.46 3.24; C 9.14 5.50 2.53; C 9.36 4.08 2.89; C 8.97 3.87 4.19; C 8.50 5.11 4.73; C 8.61 6.08 3.77; C 5.94 11.49 1.99; C 7.32 11.69 2.33; C 7.85 10.49 2.83; C 6.81 9.52 2.84; C 5.64 10.11 2.34; C 4.99 4.58 4.55; C 5.22 5.93 4.11; C 5.92 5.88 2.93; C 6.11 4.48 2.52; C 5.53 3.71 3.63; C 0.89 7.13 1.97; C 1.93 8.11 1.95; C 3.18 7.41 2.10; C 2.89 6.02 2.18; C 1.49 5.84 2.11; C -1.72 9.58 2.09; C -3.10 9.38 1.67; C -3.67 8.44 2.58; C -2.72 8.13 3.56; C -1.53 8.83 3.28; C -1.57 5.29 3.11; C -1.44 3.91 2.63; C -0.59 3.26 3.63; C -0.21 4.19 4.57; C -0.81 5.45 4.24; C 7.67 1.24 2.36; C 6.37 1.05 1.76; C 5.81 -0.13 2.37; C 6.70 -0.57 3.37; C 7.83 0.25 3.36"}}, {"copies": 9, "per_nm²": 5.5, "each_further_copy_eV": {"rev-vdW-DF2": 8.53, "r²SCAN+rVV10": 9.22, "optB88-vdW": 8.43, "RPBE": 10.69, "range": "2.26 eV, 25% of their mean size (0.79 eV without RPBE)", "signs": "agree"}, "mean_of_all_copies_eV": {"rev-vdW-DF2": 6.39, "r²SCAN+rVV10": 7.09, "optB88-vdW": 6.32, "RPBE": 8.21}, "in_rev-vdW-DF2": {"copies_by_their_bonds": {"C to 1 Al": 3, "C to 1 Al; C to 1 Al and 1 Ni; C to 1 Ni; H to 1 Ni": 2, "C to 1 Al; C to 1 Al and 1 Ni; H to 1 Ni": 1, "C to 1 Al; H to 1 Ni": 1, "C to 1 Al; C to 1 Al and 1 Ni": 1, "C to 1 Al and 1 Ni; H to 1 Ni": 1}, "bonds_to_the_slab_Å": {"C–Al": "2.12 to 2.54", "C–Ni": "2.11 to 2.33", "H–Ni": "1.73 to 1.80"}, "to_the_nearest_other_copy_Å": "2.88 to 3.09", "mean_bader_charge_e": -0.63, "work_function_eV": 4.34, "largest_move_of_a_slab_atom_Å": 0.56, "structure_Å": "C 4.15 3.07 3.89; C 2.97 2.51 3.40; C 2.64 3.16 2.19; C 3.66 4.17 1.93; C 4.60 4.05 3.00; C -2.24 10.48 2.92; C -2.39 9.47 1.87; C -1.96 8.21 2.53; C -1.54 8.50 3.80; C -1.74 9.89 4.05; C 8.99 5.31 2.17; C 8.10 4.43 2.95; C 7.81 5.03 4.15; C 8.51 6.29 4.22; C 9.22 6.46 3.06; C 0.90 6.19 2.26; C 1.25 7.56 1.86; C 2.25 8.02 2.75; C 2.48 7.03 3.71; C 1.70 5.91 3.40; C 5.37 8.45 3.23; C 6.30 9.08 2.38; C 6.96 8.05 1.60; C 6.29 6.80 1.94; C 5.35 7.10 2.96; C 7.82 11.93 3.22; C 8.72 11.05 2.46; C 8.97 9.93 3.39; C 8.30 10.14 4.56; C 7.58 11.39 4.46; C -1.95 4.85 3.57; C -1.45 3.82 2.64; C -0.38 3.14 3.40; C -0.27 3.72 4.64; C -1.24 4.79 4.73; C 9.13 -0.28 2.87; C 9.56 0.66 1.83; C 9.79 1.91 2.59; C 9.56 1.70 3.92; C 9.16 0.32 4.09; C 5.55 1.40 1.89; C 4.76 0.22 1.53; C 5.31 -0.86 2.33; C 6.27 -0.33 3.20; C 6.43 1.03 2.93"}}, {"copies": 10, "per_nm²": 6.1, "each_further_copy_eV": {"rev-vdW-DF2": 9.59, "r²SCAN+rVV10": 10.26, "optB88-vdW": 9.52, "RPBE": 12.31, "range": "2.79 eV, 27% of their mean size (0.74 eV without RPBE)", "signs": "agree"}, "mean_of_all_copies_eV": {"rev-vdW-DF2": 6.71, "r²SCAN+rVV10": 7.41, "optB88-vdW": 6.64, "RPBE": 8.62}, "in_rev-vdW-DF2": {"copies_by_their_bonds": {"C to 1 Al": 3, "C to 1 Al; C to 1 Al and 1 Ni; H to 1 Ni": 2, "C to 1 Al; C to 1 Al and 1 Ni": 2, "C to 1 Al and 1 Ni; H to 1 Ni": 1, "C to 1 Al; H to 1 Ni": 1, "C to 1 Al; C to 1 Ni; H to 1 Ni": 1}, "bonds_to_the_slab_Å": {"C–Al": "2.14 to 2.54", "C–Ni": "2.07 to 2.21", "H–Ni": "1.70 to 1.81"}, "to_the_nearest_other_copy_Å": "2.67 to 2.97", "mean_bader_charge_e": -0.64, "work_function_eV": 4.14, "largest_move_of_a_slab_atom_Å": 0.38, "structure_Å": "C 8.97 6.41 3.74; C 7.96 6.61 2.78; C 8.48 7.38 1.70; C 9.92 7.58 2.01; C 10.16 6.94 3.28; C 1.88 8.89 2.82; C 1.91 7.87 1.79; C 2.42 6.67 2.46; C 2.70 7.00 3.78; C 2.36 8.36 4.00; C 5.41 10.32 3.47; C 5.11 9.35 2.41; C 5.43 8.06 3.01; C 5.91 8.25 4.28; C 5.87 9.65 4.58; C 1.31 11.72 4.25; C 0.59 11.98 3.12; C 1.48 12.04 1.95; C 2.81 11.81 2.55; C 2.69 11.61 3.90; C -0.64 5.37 4.09; C -1.58 4.39 3.72; C -2.02 4.66 2.42; C -1.31 5.84 1.95; C -0.47 6.26 3.02; C 8.95 10.99 4.55; C 8.59 10.21 3.48; C 8.17 11.07 2.36; C 8.36 12.44 2.88; C 8.82 12.38 4.17; C -2.67 11.09 3.03; C -2.62 10.25 1.89; C -1.63 9.19 2.20; C -1.16 9.46 3.53; C -1.82 10.58 4.02; C 5.37 4.93 4.49; C 5.00 4.92 3.17; C 5.70 3.84 2.47; C 6.47 3.17 3.53; C 6.28 3.83 4.72; C 3.05 2.79 3.14; C 2.88 2.00 1.97; C 1.47 2.21 1.52; C 0.99 3.30 2.33; C 1.94 3.61 3.30; C 8.99 3.68 2.80; C 9.13 2.73 1.73; C 10.10 1.74 2.25; C 10.41 2.09 3.56; C 9.72 3.28 3.90"}}], "denser_layers": "The search stopped once further copies bound over 3.5 eV more weakly than a lone one on PET-MAD. Beyond 9 in the cell further copies bind over 3.5 eV more weakly than a lone one in rev-vdW-DF2, so those rows are forced packings. A real layer may saturate well before that.", "unevenness": "In rev-vdW-DF2 these counts lie above patches of a thinner and a denser layer: 6 (0.19 eV a cell). Either the copies gather into islands, or the cell or the search missed a lower arrangement.", "lower_structures": ["In rev-vdW-DF2, with 8 in the cell, a start in which a copy rose out of contact with the slab ended 0.38 eV a cell lower, so that layer is at best metastable."], "whether_the_methods_agree_on_further_copies": {"margin_eV": 0.05, "on_each_member's_sign": {"agree": 10, "disagree": 0}, "on_each_pair's_order": {"agree": 38, "disagree": 3, "too_close_to_tell": 4}}, "run_times": ["a search for a fragment's layers with the learned potential PET-MAD (212 atoms): 7,617 s on 16 vCPUs (AMD EPYC).", "anneals by molecular dynamics, and relaxations with a learned potential, and not DFT, 10 runs (122 to 212 atoms): 102 to 147 s each on one shared H100.", "relaxations with a learned potential, and not DFT, 10 runs (122 to 212 atoms): 1 to 7 s each on one shared H100.", "rev-vdW-DF2 relaxation of a slab in our DFT code, 41 runs (112 to 212 atoms): 39 to 968 s each on 16 vCPUs (AMD EPYC).", "rev-vdW-DF2 single point on a slab in our DFT code, with a search for lower electronic states, 10 runs (112 to 192 atoms): 30 to 488 s each on 16 vCPUs (AMD EPYC).", "r²SCAN+rVV10 single point on a slab in our DFT code, with a search for lower electronic states, 9 runs (112 to 192 atoms): 181 to 287 s each on 16 vCPUs (AMD EPYC).", "optB88-vdW single point on a slab in our DFT code, with a search for lower electronic states, 9 runs (112 to 192 atoms): 49 to 115 s each on 16 vCPUs (AMD EPYC).", "RPBE single point on a slab in our DFT code, with a search for lower electronic states, 9 runs (112 to 192 atoms): 39 to 83 s each on 16 vCPUs (AMD EPYC).", "rev-vdW-DF2 single point on a slab in our DFT code, with a search for lower electronic states, 2 runs (202 to 212 atoms): 214 to 238 s each on 32 vCPUs (AMD EPYC).", "r²SCAN+rVV10 single point on a slab in our DFT code, with a search for lower electronic states, 2 runs (202 to 212 atoms): 156 to 449 s each on 32 vCPUs (AMD EPYC, Intel Xeon).", "optB88-vdW single point on a slab in our DFT code, with a search for lower electronic states, 2 runs (202 to 212 atoms): 48 to 52 s each on 32 vCPUs (AMD EPYC).", "RPBE single point on a slab in our DFT code, with a search for lower electronic states, 2 runs (202 to 212 atoms): 38 to 40 s each on 32 vCPUs (AMD EPYC)."]}